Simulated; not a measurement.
{"formula": "CsKEu2I6", "space_group": "Amm2", "property": "Mössbauer parameters", "of": {"nucleus": "151Eu"}, "method": {"name": "r²SCAN+rVV10", "program": "dft", "known_error": "In our tests its isomer shifts missed 26 measured ones by 1.3 mm/s on average, of a range of 14."}, "notes": ["The parameters are for atoms at rest. Velocities are for the γ ray of 21.54 keV. The coupling is eQVzz, for the ground level's tabulated quadrupole moment Q of +903 mb (Stone, IAEA, INDC(NDS)-0833, 2021).", "The isomer shift is against EuF₃, from the density at the nucleus by a straight line that is fitted to the measured shifts of 26 sites. It spreads the shifts of Eu(II) about half as widely again as they are measured. For Eu(III) it has held only in oxides and a fluoride. Beside Cl and Br, r²SCAN left that ion partly divalent, and its shift 4 mm/s too low. We haven't compared this nucleus's calculated couplings with measured ones.", "Spin–orbit coupling is left out, which can move the gradients at and beside Eu and I. In our tests it moved some heavy elements' by next to nothing, and Bi's in Bi₂Se₃ by over half.", "The gradients are those of the magnetic state, whose order, uneven filling of the orbitals or slight distortion can give a site a gradient or an asymmetry that the structure's symmetry forbids.", "The remaining notes are on the crystal's structure and ground state.", "r²SCAN can make the volume of a compound of divalent Eu 5% too small.", "r²SCAN puts europium's filled 4f states too high, so the real gap may be much wider than r²SCAN's.", "With spin–orbit coupling a gap in r²SCAN+rVV10 is usually too narrow, so it needn't be nearer the real one than the gap without.", "r²SCAN+rVV10 can choose the wrong magnetic order, or give one to a crystal that really has none."], "caution": "The crystal's structure or ground state is in some doubt; see the notes after the results.", "structure": {"cell": {"a": 6.379, "b": 12.17, "c": 12.205}, "sites": [["Cs", "2a", 0, 0, 0], ["K", "2a", 0, 0, 0.4458], ["Eu", "4e", 0.5, 0.2478, 0.7468], ["I", "2b", 0.5, 0, 0.1777], ["I", "2b", 0.5, 0, 0.8257], ["I", "4d", 0, 0.238, 0.2546], ["I", "4e", 0.5, 0.1701, 0.4971]], "relaxed_in": "r²SCAN+rVV10", "starting_structure": "a calculated one, made by putting other elements into a structure from the Materials Project or the Crystallography Open Database and relaxing it with the learned potential PET-OMat"}, "values": {"sites": {"Eu": {"isomer_shift_mm_per_s": -13.4, "quadrupole_coupling_mm_per_s": 2.3, "Vzz_1e21_V_per_m2": 1.83, "asymmetry": 0.66, "Vzz_axis": "along a (towards a neighbouring I)"}}}, "ground_state": {"method": "r²SCAN+rVV10", "program": "dft", "energy_above_hull_meV_per_atom": 53, "magnetic_order": "ferromagnetic", "kind_of_order_is_decided_in_this_method": false}, "notes_on_the_results": {"notes": ["No hyperfine field is given, since in our tests at Eu and Gd its contact part was 3 to 8 times the whole measured field.", "The remaining notes are on the crystal's structure and ground state.", "The magnetic order is undecided, since the lowest states are too close to rank with confidence.", "The gap depends on the order: in r²SCAN+rVV10 and on the same k-points, another state, with opposed spins and no net moment, has a gap that is 0.20 eV wider."]}, "run_times": {"this_property": ["r²SCAN+rVV10 single point with electric field gradients (10 atoms, 72 k-points, spin-polarised): 93 s on 16 vCPUs (Intel Xeon)."]}}